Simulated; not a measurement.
{"formula": "Cu2HgGeTe2Se2", "space_group": "C2", "property": "point defect", "of": {"defect": "Li on Hg's site"}, "method": {"name": "HSE06 supercell at one k-point, with the atoms held where r²SCAN+rVV10 left them after a search in PBEsol, and corrected for its size", "program": "VASP 6.6.1, with our DFT code for the band gap and the permittivities, and pydefect 0.10.1 for the correction", "known_error": "Only two deep acceptors' levels were checked, which were 0.06 and 0.13 eV deeper than measured; those tests had no host whose gap r²SCAN closes."}, "notes": ["Charges from +1 to −1 were calculated, in a supercell of 48 atoms whose images lie 11.1 Å apart. There, at one mean-value k-point, away from Γ, VASP relaxed eight defect structures with PBEsol, and then, with r²SCAN+rVV10, the best at each charge that the defect held. A relaxation stops, often at its first step in the second functional, once it is predicted to gain under 4 meV more in the first or 8 meV in the second, and that gain is counted. One that runs out of steps may have up to 50 meV left. The size correction (after Kumagai and Oba) uses a static permittivity of 16.2 to 19.0 by axis, from our DFT code's perturbation theory with r²SCAN. That functional gives this crystal next to no gap, so the permittivity is a rough one, from a coarse k-mesh that avoids the points of high symmetry.", "A shallow level's depth isn't the hybrid's own, since the model takes its mass and permittivity from the study in r²SCAN.", "The remaining notes are on the crystal's structure and ground state.", "r²SCAN+rVV10 puts Cu's and Ag's filled d levels too high, so such a compound's gap is typically 0.6 to 1.1 eV too narrow, and can close."], "caution": "Some of these results are doubtful; see the notes after them.", "values": {"host_band_gap_eV": 0.42, "stable_charges": [0, -1], "transition_levels": [{"charges": "0/-1", "above_valence_band_eV": 0.06, "below_conduction_band_eV": 0.36, "kind": "shallow acceptor"}]}, "structure": {"cell": {"a": 12.838, "b": 5.965, "c": 5.95, "beta": 116.75}, "sites": [["Cu", "4c", 0.2498, 0, 0.2773], ["Hg", "2a", 0, 0.5035, 0], ["Ge", "2b", 0, 0.0315, 0.5], ["Te", "4c", 0.1416, 0.7773, 0.8699], ["Se", "4c", 0.134, 0.2424, 0.3976]], "relaxed_in": "r²SCAN+rVV10", "starting_structure": "a calculated one from the Open Quantum Materials Database"}, "ground_state": {"method": "r²SCAN+rVV10", "program": "our DFT code", "energy_above_hull_meV_per_atom": 20, "magnetic_order": "none"}, "notes_on_the_results": {"notes": ["VASP then ran HSE06 on two of the defect's structures and on the perfect cell, with the atoms held. Those are the states that were stable in r²SCAN or might become so, and the hybrid hasn't tested any other charge. The valence-band top is the perfect cell's highest level, moved by r²SCAN's step from its k-point to the true top, and the gap of 0.4 eV is HSE06's by our DFT code. Spin–orbit coupling is left out, and may narrow that gap by up to a few tenths of an eV.", "As the Fermi level rises through the gap, the defect's charge goes from 0 to −1. (0/−1) is shallow: no deeper state of its hole was found, and a hydrogen-like model with a calculated band mass of 1.4 free-electron masses binds it by roughly 0.062 eV. No positive state was found to be stable in the gap.", "Counting from the valence-band top, the study from r²SCAN+rVV10's energies, in the same gap, has (0/−1) shallow, about 0.062 eV from the valence-band top by a hydrogen-like model.", "At a charge of −1, it has 2 Se at 2.55 Å and 2 Te at 2.77 Å, where Hg had 2 Se at 2.71 Å and 2 Te at 2.80 Å.", "In HSE06 some of the charge is in a band at a charge of 0, so that state is left out.", "These further numbers aren't settled. A state at a charge of 0 isn't counted, since some of the charge is in a band. If it is counted, then by HSE06's own states, at 0 and −1, (0/−1) lies 0.00 eV above the valence-band top. The energy of so spread a hole depends on the cell. At its one k-point, the perfect crystal's highest filled level lies 0.25 eV below the valence-band top, and the hole gains up to 0.11 eV by exchange with itself.", "With so narrow a gap in r²SCAN the bands are far from parabolic, so the band mass is rough, and so is a shallow level's depth. Only the nearest neighbours are listed, so longer bonds may be left out.", "In r²SCAN+rVV10 the crystal's bands meet or nearly do, so its step to the valence-band top is rough."]}, "run_times": {"this_property": ["Our DFT code, r²SCAN single point (8 atoms, 48 k-points): 11 s on 4 vCPUs (AMD EPYC).", "Our DFT code, r²SCAN single point (8 atoms, 432 k-points): 17 s on 16 vCPUs (AMD EPYC).", "Our DFT code, r²SCAN single point with band energies (8 atoms, 216 k-points, bands at 282 k-points): 35 s on 16 vCPUs (AMD EPYC).", "Our DFT code, r²SCAN single point with band energies, 3 runs (8 atoms): from 13 s (5×5×5 k-mesh, bands at 4 k-points) to 29 s (216 k-points, bands at 15 k-points) on 4 vCPUs (AMD EPYC), summing to 69 s.", "Our DFT code, HSE06 single point with band energies, 2 runs (8 atoms, 75 k-points): 2.3 min (bands at 2 k-points) and 2.4 min (bands at 5 k-points) on 16 vCPUs (AMD EPYC).", "Our DFT code, HSE06 single point (8 atoms, 75 k-points): 1.8 min on 16 vCPUs (AMD EPYC).", "Our DFT code, r²SCAN DFPT permittivity and Born charges with their ground state (8 atoms, 42 k-points): 3.1 min on 16 vCPUs (AMD EPYC).", "Our DFT code, r²SCAN DFPT Γ-point phonons with their ground state (8 atoms, 42 k-points): 14 min on 16 vCPUs (AMD EPYC).", "pydefect, finite-size charge corrections, 8 runs: 2 to 4 s each on 4 vCPUs, summing to 21 s.", "Its runs, timed or not, include those on the perfect crystal, and the semilocal search for the defect's structures."]}}